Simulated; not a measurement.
{"formula": "SrBiCuS3", "space_group": "P2_1/m", "property": "electronic permittivity and Born charges", "method": {"name": "HSE06 perturbation theory, with the ions held, on the structure from r²SCAN", "program": "dft", "known_error": "In our tests of HSE06 on 19 crystals without moments, the electronic permittivity was typically 2% from the measured one, and at worst 35% too low."}, "notes": ["The indices and the reflectance, at normal incidence, hold well below the gap and above the vibrations, and the polarisability is by Clausius and Mossotti's relation. A single permittivity is a mean over directions, and the single index and the reflectance follow from the mean electronic permittivity. The principal indices are listed lowest first, and the birefringence is their spread.", "Tensors have x along a and y in the plane of a and b, and a Born tensor is that of the atom at its site's listed position, with a row for each direction of the field. An element's sites are numbered in the structure's order.", "The structure's stability wasn't tested in HSE06.", "The remaining notes are on the crystal's structure and ground state.", "The ground state's two gaps alone don't show whether spin–orbit coupling has inverted the bands.", "r²SCAN puts Cu's and Ag's filled d levels too high, so such a compound's gap is typically 0.6 to 1.1 eV too narrow, and can close.", "With spin–orbit coupling a gap in r²SCAN is usually too narrow, unless the bands are inverted, so it needn't be nearer the real one than the gap without."], "caution": "Some of these results are doubtful; see the notes after them.", "structure": {"cell": {"a": 8.471, "b": 3.974, "c": 8.665, "beta": 102.6}, "sites": [["Sr", "2e", 0.178, 0.25, 0.2358], ["Bi", "2e", 0.6661, 0.25, 0.1688], ["Cu", "2e", 0.08, 0.25, 0.5825], ["S", "2e", 0.1057, 0.25, 0.8637], ["S", "2e", 0.5728, 0.25, 0.8331], ["S", "2e", 0.7949, 0.25, 0.4936]], "relaxed_in": "r²SCAN", "starting_structure": "a calculated one from the Alexandria database"}, "values": {"electronic_permittivity": 7.1, "refractive_index": 2.66, "principal_refractive_indices": [2.391, 2.784, 2.796], "birefringence": 0.405, "reflectance_below_the_gap": 0.206, "electronic_polarisability_Å3_per_formula_unit": 22.8, "electronic_permittivity_tensor": [[6.48, 0, 1.01], [0, 7.75, 0], [1.01, 0, 7.05]], "born_charges_e": [{"site": "Sr", "mean": 2.96, "tensor": [[3.21, 0, -0.59], [0, 2.64, 0], [-0.75, 0, 3.02]]}, {"site": "Bi", "mean": 4.88, "tensor": [[3.88, 0, 1.9], [0, 5.98, 0], [1.68, 0, 4.77]]}, {"site": "Cu", "mean": 0.66, "tensor": [[0.48, 0, 0.21], [0, 0.94, 0], [0.22, 0, 0.55]]}, {"site": "S1", "mean": -3.01, "tensor": [[-3.06, 0, -0.32], [0, -3.76, 0], [-0.34, 0, -2.2]]}, {"site": "S2", "mean": -3.08, "tensor": [[-3.1, 0, -0.57], [0, -3.65, 0], [-0.32, 0, -2.48]]}, {"site": "S3", "mean": -2.41, "tensor": [[-1.41, 0, -0.64], [0, -2.15, 0], [-0.49, 0, -3.66]]}]}, "ground_state": {"method": "r²SCAN", "program": "dft", "energy_above_hull_meV_per_atom": 15, "magnetic_order": "none"}, "notes_on_the_results": {"notes": ["Those differ slightly, which adds to the error of any difference between the runs, and can by itself fail a check.", "The field's k-mesh was a little too coarse. So HSE06's response is corrected by two thirds of the change that r²SCAN shows from that mesh to a converged one, since HSE06's electronic permittivity changed by about that share in our tests. Uncorrected, the mean electronic permittivity is 7.00.", "Where the gap without exact exchange is narrow or closed, as it is here, HSE06's electronic permittivity can be far off. In our test on PbS, as HSE06 relaxed it, it was 24% too low.", "Spin–orbit coupling more than halves the gap in r²SCAN, so these values, which leave it out, may be far off.", "The remaining notes are on the crystal's structure and ground state.", "The crystal lies 15 meV per atom above another structure of this formula, one built by analogy with a form of SrLaCuS₃, in space group Pnma."]}, "run_times": {"this_property": ["HSE06 single point (12 atoms, 36 k-points): 27 s on 16 vCPUs (Intel Xeon).", "HSE06 DFPT permittivity and Born charges with their ground state (12 atoms, 36 k-points): 15 min on 32 vCPUs (Intel Xeon).", "r²SCAN DFPT permittivity and Born charges with their ground state (12 atoms, 36 k-points): 1.9 min on 16 vCPUs (Intel Xeon).", "r²SCAN DFPT permittivity and Born charges with their ground state (12 atoms, 80 k-points, further k-points of its own for the field's response): 58 s on 16 vCPUs (AMD EPYC).", "Together these used 8.7 vCPU-hours."]}}